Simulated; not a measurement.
{"property": "capture of carriers at a defect's level", "host": "bulk 2H-WS₂", "formula": "WS2", "space_group": "P6_3/mmc", "defect": "a vacancy of W", "symbol": "v_W", "level": "(-1/-2)", "series": ["Capture at the levels of v_W in bulk 2H-WS₂", "Capture at the (-1/-2) level of v_W in bulk 2H-WS₂, alone and with a neighbouring defect", "Capture at the (-1/-2) level of defects on a site of W in bulk 2H-WS₂", "Capture at the (-1/-2) level of a vacancy on a cation's site, in several hosts"], "method": "Every value is calculated by DFT, and not measured, in our plane-wave PAW DFT code. Each is under its method's name: the screened hybrid HSE06; DD-r²SCAN, which is r²SCAN with a share of 1/ε∞ = 0.092 of unscreened exact exchange; the middle-range hybrid HISS; or plain r²SCAN, whose gap is too narrow. The cell has 120 sites, on the measured lattice (Schutte et al., Journal of Solid State Chemistry, 1987, doi:10.1016/0022-4596(87)90057-0), with one mean-value k-point and smooth cutoffs centred on 330 eV (HSE06, DD-r²SCAN, HISS and r²SCAN). Each charge's start came from a search of many sites, shapes and spins in r²SCAN and HSE06, on an earlier build. HSE06 relaxed those starts. To find two states that a downhill path joins, one charge's structure is then given the other charge and relaxed. Each method relaxed both states at those spins, and followed each along the line through the minima, with closed shells kept unpolarised. Lower electronic states were searched for at both minima's structures, and not at the other points. The points take a looser SCF tolerance than the default, which moved a test's energy by under 0.2 meV. Where the carrier leaves its orbital on the defect, the difference of the two curves is extended as a straight line. Levels have Kumagai and Oba's correction (Phys. Rev. B 89, 195205), and count from that method's own band edges. Cross-sections follow Alkauskas, Yan and Van de Walle (Phys. Rev. B 90, 075202), on each method's anharmonic curves. All take HSE06's electron–phonon coupling with the bands within 26 meV of the edge, uncorrected for the cell's charge, and a point charge's Sommerfeld factor at HSE06's harmonic mean mass. That analysis is by our own code. There is no spin–orbit coupling, dispersion term, vibrational entropy or narrowing of the gap by vibrations.", "lab_check": {"result": "This kind missed most of the marks that were set before it was compared with measurements. Only its levels passed. The figures are HSE06's, mostly for Si, Ge and GaN, and no gate oxide or silicon nitride was checked.", "levels": "Passed in HSE06 and DD-r²SCAN, and missed in the other two. 55 of 57 were found, and missed by 0.13 eV on average (10% of the gap), and by up to 0.67. DD-r²SCAN's missed by 0.13, HISS's by 0.18 and r²SCAN's by 0.28. Differences within a host missed by 0.14 eV, which is 90% of their mean size, though those over 0.2 eV had the right sign in 93% of pairs. The only three in oxides (Ga₂O₃ and ZnO) were all about 0.4 eV too shallow (34 to 71% of their depth). HSE06's gaps of GaN and AlN are 8% too narrow, and the other hybrids' 5 to 16% too wide. Oxides' gaps may be further off.", "relaxation_energies": "Missed. 20 were too large by 0.17 eV on average (53% of the measured mean), as an offset and not a factor, and the other hybrids' were larger still. In GaN about 0.07 eV of that comes from how the measured ones are defined. Changes within a host were good to 28%, and those over 0.1 eV had the right sign in 96% of pairs. Ten phonon energies were 37% too low, largely as they leave out the ions beyond the cell.", "light": "Missed. All 16 energies were too low, by 0.45 eV on average (17%; DD-r²SCAN's missed by 12% and HISS's by 11%) and by up to 1.3 in ZnO, though changes over 0.2 eV within a host all had the right sign. Ten widths in GaN were within 11% on average, but their order was unreliable.", "cross_sections": "Missed badly. 30 of 44 got a value. The 16 that release under three times their relaxation energy were off by a median factor of 10, and by up to 10⁵. The other 14 were off by a median factor of about 6,000, and by up to 10¹⁰ or more, nearly all too low, as were all 7 at attractive centres.", "barriers": "Missed. The cross-sections' own had a value for only 11, which missed by 0.02 eV on average, or as much as their size. Of the 16 classical barriers on the curves, 8 were under 0.1 eV, and the rest were 0.12 to 2.3 eV. So a high barrier or a small cross-section here doesn't show that the real capture is slow."}, "known_error": "A random sample, of 69 levels of 25 defects, was repeated in HSE06 in a cell about twice as large, at one k-point. In gaps over 2 eV the levels moved by 0.3% of the gap on average, the relaxation energies by 1.5% of their mean and the barriers by 5% of theirs. In narrower gaps those were 1.3%, 7% and 27%, the last mostly in a few cases. Cross-sections typically moved under twofold, but at worst by over 10⁵ (in Ge). By the later, fuller set of those repeats, about one in nine distances between the minima, and one in seven Huang–Rhys factors, moved by 10% or more. Searching 26 crossings in all coordinates changed their barriers by about 20% of their mean, and lowered 5 by over 0.1 eV. In a small cell, VASP's HSE06 repeated 172 sums of the two relaxation energies to 0.3% of their mean in the wider gaps, and to 0.5% in the narrower. In one more it ended in another electronic state, and was 55% higher. A barrier that rests on an extended curve is rough. Searching 61 defects again, with three times the random moves, found a lower state at 7 of their 183 stable charges (4%).", "definitions": "Q is the mass-weighted distance along the straight line from the higher charge's minimum (x = 0) to the lower's (x = 1). A charge's relaxation energy is its energy at the other's structure above its own minimum. Its phonon energy is from the cell's curvature along Q about that minimum, and its Huang–Rhys factor counts the phonons in its relaxation. A barrier on the curves is the least classical energy at which the two states meet, with the carrier at its band's edge. Tunnelling or a crossing off the line can make a real activation energy far lower, and a repulsive centre's field adds to it. Marcus's is (released − λ)²/4λ, for the mean relaxation energy λ, where the two are within twofold. A capture is inverted if it releases more than the final charge's relaxation energy. Light's energies are vertical ones, between the level and that band's edge. They're given where they lie in the gap and both charges keep the carrier on the defect, and don't show that it glows. A width is at half height, for a Gaussian. It takes one vibration along the line for all those in the cell, and so is narrower than they would give wherever soft and stiff ones both take part. A cross-section is for direct capture by many phonons alone, into one final structure, and is the coefficient over √(3kT/m), with the density-of-states mass. It leaves out capture through excited or hydrogen-like states, other vibrations, Auger capture and light, so a real one can be far larger. The carrier is taken to be in its band, though many oxides trap holes by themselves. A host's atom between the sites, with an empty site beside it, has sometimes just swung aside by about 1 Å, with its bonds whole. A small v is a vacancy.", "notes_with_values_in_HSE06_unless_they_name_another_method": ["Some of these results are doubtful; see the notes after them."], "band_gap_eV": {"HSE06": 1.51, "DD-r²SCAN": 1.51, "HISS": 1.65, "r²SCAN": 1.09}, "distance_between_the_minima_u½Å": {"HSE06": 1.18, "DD-r²SCAN": 1.15, "HISS": 1.23, "r²SCAN": 1.1}, "longest_move_of_an_atom_Å": {"HSE06": 0.04, "DD-r²SCAN": 0.04, "HISS": 0.05, "r²SCAN": 0.04}, "states": [{"charge": -1, "net_spin_μB": 1, "structure_in_HSE06": "A 6-fold site of W is empty.", "relaxation_energy_eV": {"HSE06": 0.06, "DD-r²SCAN": 0.06, "HISS": 0.07, "r²SCAN": 0.05}, "phonon_energy_meV": {"HSE06": 20, "DD-r²SCAN": 19, "HISS": 20, "r²SCAN": 19}, "Huang_Rhys_factor": {"HSE06": 3.2, "DD-r²SCAN": 3.1, "HISS": 3.4, "r²SCAN": 2.7}}, {"charge": -2, "net_spin_μB": 2, "structure_in_HSE06": "A 6-fold site of W is empty.", "relaxation_energy_eV": {"HSE06": 0.06, "DD-r²SCAN": 0.05, "HISS": 0.06, "r²SCAN": 0.05}, "phonon_energy_meV": {"HSE06": 18, "DD-r²SCAN": 18, "HISS": 18, "r²SCAN": 18}, "Huang_Rhys_factor": {"HSE06": 3.1, "DD-r²SCAN": 2.9, "HISS": 3.4, "r²SCAN": 2.6}}], "agreement_between_methods": {"the_level_lies": {"in the gap's upper half": "HSE06, DD-r²SCAN and r²SCAN", "in the gap's lower half": "HISS"}, "the_lower_barrier_on_the_curves_is": {"neither, within 0.05 eV or both too high": "HSE06", "the hole's": "DD-r²SCAN and r²SCAN"}, "the_electron's_capture_is": {"inverted": "HSE06, DD-r²SCAN, HISS and r²SCAN"}, "the_hole's_capture_is": {"inverted": "HSE06, DD-r²SCAN, HISS and r²SCAN"}, "range_of_λ_among_the_hybrids_as_percent_of_its_mean": 13}, "atoms_in_HSE06": {"orbital_that_takes_the_carrier": "By Löwdin's projections at x = 0.5 and one k-point, which can make like atoms differ, it has 19% on W6 (mostly d), 18% on W5 (mostly d), 6% on W1 (mostly d) and 6% on W2 (mostly d), and 4% on the half of the atoms that is furthest from the defect.", "bonds_and_near_distances_that_change_most_Å_from_-1_to_-2": ["S6–S5 3.115 → 3.070", "S1–S4 3.230 → 3.272", "S3–S2 3.231 → 3.271", "W3–S1 2.367 → 2.344", "W4–S4 2.368 → 2.346", "W4–S2 2.367 → 2.345", "W3–S3 2.367 → 2.346", "S8–W1 2.423 → 2.408", "S7–W1 2.424 → 2.409"], "shortest_distances_between_a_vacancy's_neighbours_Å": ["S–S 3.08 → 3.07 (3.13 in the perfect crystal)", "S–S 3.08 → 3.08 (3.13 in the perfect crystal)", "S–S 3.12 → 3.07 (3.13 in the perfect crystal)", "S–S 3.23 → 3.27 (3.15 in the perfect crystal)", "S–S 3.23 → 3.27 (3.15 in the perfect crystal)", "S–S 3.29 → 3.28 (3.15 in the perfect crystal)"], "columns": "atom | place at x = 0, in Å from the defect's middle | move to x = 1, in Å | moments at x = 0 and 1, in μB | Bader charges likewise", "nearest_atoms": ["S1 | 0.01 -1.86 -1.53 | -0.01 -0.03 0.00 | 0.00 0.04 | -0.67 -0.69", "S2 | -1.61 0.93 1.54 | -0.02 0.01 0.00 | 0.01 0.05 | -0.67 -0.69", "S3 | 0.01 -1.86 1.54 | 0.00 -0.03 0.00 | 0.01 0.04 | -0.67 -0.69", "S4 | -1.61 0.94 -1.54 | -0.02 0.01 0.00 | 0.01 0.05 | -0.67 -0.69", "S5 | 1.68 0.97 1.56 | -0.03 -0.02 -0.02 | 0.05 0.04 | -0.67 -0.69", "S6 | 1.68 0.97 -1.56 | -0.03 -0.02 0.02 | 0.05 0.04 | -0.67 -0.69", "W1 | -1.65 2.68 0.00 | 0.02 0.03 0.00 | 0.13 0.24 | 1.58 1.56", "W2 | 1.50 -2.77 0.00 | 0.03 0.00 0.00 | 0.13 0.23 | 1.58 1.56", "W3 | -1.56 -2.75 0.00 | 0.03 -0.03 0.00 | 0.25 0.24 | 1.55 1.55", "W4 | -3.16 0.03 0.00 | -0.01 0.04 0.00 | 0.25 0.24 | 1.55 1.56", "W5 | 3.19 0.08 0.00 | -0.01 -0.01 0.00 | 0.00 0.23 | 1.60 1.56", "W6 | 1.67 2.72 0.00 | -0.01 0.00 0.00 | 0.00 0.24 | 1.60 1.56", "S7 | 0.01 3.58 1.52 | 0.00 0.01 0.01 | 0.01 0.02 | -0.75 -0.77", "S8 | 0.01 3.58 -1.52 | 0.00 0.01 -0.01 | 0.01 0.02 | -0.75 -0.77"]}, "curves_in_HSE06": {"columns": "x | Q in u½Å | the cell's energy in eV above its own minimum, of v_W(-1) | of v_W(-2). Brackets mark a point that the curve leaves out, as one charge's electrons are changing their state there or before it, and a dash one that wasn't obtained.", "points": ["-6.32 | -7.45 | 2.353 | –", "-4.64 | -5.47 | 1.400 | (1.839)", "-3.04 | -3.59 | 0.601 | 0.944", "-1.47 | -1.73 | 0.140 | 0.349", "0.00 | 0.00 | 0.000 | 0.057", "0.25 | 0.29 | 0.004 | 0.032", "0.50 | 0.59 | 0.016 | 0.014", "0.75 | 0.88 | 0.036 | 0.004", "1.00 | 1.18 | 0.063 | 0.000", "2.58 | 3.04 | (0.075) | 0.136", "4.31 | 5.09 | – | 0.609", "5.98 | 7.05 | – | 1.296", "8.61 | 10.16 | – | 2.969"]}, "host_crystal": {"primitive_cell_Å": ["3.1530 0.0000 0.0000", "-1.5765 2.7306 0.0000", "0.0000 0.0000 12.3230"], "supercell_matrix": [[0, -4, 0], [1, 0, 1], [-5, -3, 0]], "nearest_image_Å": 12.6, "means_over_directions_in_r²SCAN": {"optical_permittivity": 10.84, "static_permittivity": 10.9}, "masses_of_one_band_and_valley_in_HSE06": {"electron": {"density_of_states": 0.49, "harmonic_mean": 0.48}, "hole": {"density_of_states": 0.6, "harmonic_mean": 0.59}}}, "notes_on_the_results": {"notes_with_values_in_HSE06_unless_they_name_another_method": ["In the search for starts v_W(-2) had another spin within 0.1 eV, so its spin is undecided.", "In HISS the range of the hole's barrier includes an extension from a point at which two orbitals seem to mix, which tends to be too high.", "In HISS the carrier changes its orbital on the defect between the minima. The curves keep to one orbital, so barriers beyond that change are less sure."]}, "run_times": ["HSE06 relaxation and search for lower electronic states in our DFT code, 3 runs (119 atoms): 26 to 31 s each on one H100.", "HSE06 in our DFT code: both charges' relaxations, the points of both curves, and the searches for lower electronic states (119 atoms): 210 s on one H100.", "HSE06 relaxation of the perfect supercell, and band edges in the primitive cell, in our DFT code (120 atoms): 12 s on one H100.", "HSE06 electron–phonon couplings with the band edges in our DFT code (119 atoms): 122 s on one H100.", "DD-r²SCAN in our DFT code: both charges' relaxations, the points of both curves, and the searches for lower electronic states (119 atoms): 163 s on one H100.", "DD-r²SCAN relaxation of the perfect supercell, and band edges in the primitive cell, in our DFT code (120 atoms): 12 s on one H100.", "HISS in our DFT code: both charges' relaxations, the points of both curves, and the searches for lower electronic states (119 atoms): 264 s on one H100.", "HISS relaxation of the perfect supercell, and band edges in the primitive cell, in our DFT code (120 atoms): 24 s on one H100.", "r²SCAN in our DFT code: both charges' relaxations, the points of both curves, and the searches for lower electronic states (119 atoms): 761 s on 32 vCPUs (AMD EPYC 9755).", "r²SCAN relaxation of the perfect supercell, and band edges in the primitive cell, in our DFT code (120 atoms): 13 s on 32 vCPUs (AMD EPYC)."]}